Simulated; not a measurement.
{"formula": "Sr2YUS6", "space_group": "P2_1/c", "property": "magnetic ordering temperature, exchange couplings and magnons", "method": {"name": "r²SCAN+rVV10 fit to collinear orders' energies, with a classical Monte Carlo", "program": "The DFT code and UppASD 6.0.2", "known_error": "Our tests had too few crystals with such spins to give its error."}, "notes": ["The couplings are from the energies of collinear orders, with the relaxed crystal held. 13 runs were made, in cells of up to 40 atoms. The k-meshes have 12 to 24 points.", "The Curie–Weiss temperature is much rougher than an ordering temperature, and can have the wrong sign where couplings compete.", "With the same couplings, quantum spins S would have mean-field and Curie–Weiss temperatures (S + 1)/S times as large as these classical ones.", "The remaining notes are on the crystal's structure and ground state.", "A partly filled 5f shell has several states in r²SCAN, and a calculation can end in one that is up to 0.1 eV per atom above the lowest, with another gap and another ranking of the magnetic orders.", "The ground state's moments on uranium are the spins alone, without the orbital moments that spin–orbit coupling brings. The real moments on uranium, and their order, may be quite different, or they may vanish.", "r²SCAN puts the filled 5f levels of uranium too high and the empty ones too low, so the real gap may be much wider than r²SCAN's.", "With spin–orbit coupling a gap in r²SCAN+rVV10 is usually too narrow, so it needn't be nearer the real one than the gap without.", "r²SCAN+rVV10 can choose the wrong magnetic order, or give one to a crystal that really has none."], "caution": "Some of these results are doubtful; see the notes after them.", "values": {"neel_temperature_K": null}, "structure": {"cell": {"a": 6.884, "b": 7.395, "c": 12.166, "beta": 124.3}, "sites": [["Sr", "4e", 0.2218, 0.0821, 0.7493], ["Y", "2a", 0, 0, 0], ["U", "2d", 0.5, 0, 0.5], ["S", "4e", 0.1346, 0.1885, 0.442], ["S", "4e", 0.2577, 0.6988, 0.4394], ["S", "4e", 0.3704, 0.0357, 0.2547]], "relaxed_in": "r²SCAN+rVV10", "starting_structure": "a calculated one from the Alexandria database"}, "ground_state": {"method": "r²SCAN+rVV10", "program": "dft", "energy_above_hull_meV_per_atom": 0, "magnetic_order": "antiferromagnetic"}, "notes_on_the_results": {"notes": ["The fit is too poor for any of the figures below to be given as a value. Such a misfit comes from couplings of more than two spins, from orbitals that are filled differently in different orders, or from longer couplings than could be fitted.", "They are fitted to E = −Σ J e·e over pairs of unit vectors, so a positive J favours parallel spins. There are 4 couplings, out to 7.4 Å, which take in those of longer bonds. Of the couplings, 3 are too small to tell from none, and taken as none. The fit misses the energies by 0.45 meV per spin, where those energies span 1.7 meV per spin. The spins are U 1.0 μB, by the orders' net moments. Spin–orbit coupling is left out, and the functional describes the f moments of U badly, so what follows may be far from the truth.", "The chief couplings in meV, each with the first atom's number of such neighbours and how their spins lie: U–U −0.47 (2 at 6.88 Å, opposed).", "All of one atom's couplings add up to: U +0.94 meV. In such a sum each counts as positive where it favours this order. In the model, parallel spins lie 0.94 meV per spin above this order, with the structure held.", "In the model this order is stable against every small turn, so no spiral, canting or other order lies lower.", "In a classical Monte Carlo (UppASD) it orders at 0.09 K, against 3.6 K in mean field. Its couplings of over a twentieth of the strongest join the spins only into chains. The Monte Carlo's figure then rests on what little holds the order together, and on the shape of the sample that was simulated, so it isn't given as a value. Whether and where the real crystal orders would also depend on quantum fluctuations and on the anisotropy, which is left out. The Curie–Weiss temperature is −3.6 K for these classical spins.", "Magnons, by UppASD's linear spin-wave theory without anisotropy: their band is 1.9 meV wide, and long waves travel at 2.0 km/s in the fastest direction. The long waves' speed in the slowest direction couldn't be settled.", "The remaining notes are on the crystal's structure and ground state.", "The ground state's band edges weren't searched for again with spin–orbit coupling, so its gap with that may be too wide."]}, "run_times": {"this_property": ["r²SCAN+rVV10 single point, 13 runs (spin-polarised): from 14 s (20 atoms, 24 k-points) to 49 s (40 atoms, 12 k-points) on 16 vCPUs, summing to 5.5 min.", "UppASD, classical Heisenberg Monte Carlo temperature scan with the model's ground state and spin waves (4 spins and 4 couplings per cell, supercells of some thousands of spins): 21 s on 16 vCPUs (AMD EPYC).", "Together these used 93 vCPU-minutes."]}}